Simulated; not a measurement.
{"formula": "SmS", "space_group": "Fm-3m", "property": "sound speeds, the Debye temperature, and rough estimates of the thermal conductivity", "method": {"name": "Christoffel's equation for sound, starting from the crystal as relaxed in BLYP", "program": "dft", "in_general": "The elastic constants, from strained cells in the ground state's own method, give the speeds and the Debye temperature. Cahill's model gives the conductivity of a glass, and Slack's formula a rough one for the crystal, with no scattering calculated and the anharmonicity guessed from Poisson's ratio. In our test on 51 measured crystals, with r²SCAN's elastic constants, Slack's was typically off by a factor of 2.6, either way. The ground state's own program gives the stresses. Our own scripts fit the elastic constants to them, and apply the published formulas.", "caveats": ["The ground state's runs didn't search the filling of the open d or f shell, so a state of lower energy, perhaps with a gap, may have been missed.", "Its ground states have the 4f electrons of Sm in the valence, without multiplets, so a moment is a spin moment alone. The real Sm²⁺ ion has no moment in its ground state, since its orbital moment cancels its spin. So the magnetic order here isn't real, though in our tests with r²SCAN+U it moved the gap by 0.5 eV."]}, "structure": {"cell": {"a": 5.954}, "sites": [["Sm", "4a", 0, 0, 0], ["S", "4b", 0.5, 0.5, 0.5]], "relaxed_in": "BLYP", "starting_structure": "a measured one from the Crystallography Open Database"}, "values": {"longitudinal_sound_speed_of_a_polycrystal_in_km/s": null, "shear_sound_speed_of_a_polycrystal_in_km/s": null, "Debye_mean_of_the_sound_speeds_in_km/s": null, "highest_sound_speed_in_any_direction_in_km/s": null, "lowest_sound_speed_in_any_direction_in_km/s": null, "acoustic_impedance_of_a_polycrystal_in_MRayl": null, "Debye_temperature_from_the_elastic_constants_in_K": null, "least_lattice_thermal_conductivity_at_300_K_by_Cahill's_model_in_W/(m_K)": null, "lattice_thermal_conductivity_at_300_K_by_Slack's_formula_in_W/(m_K)": null}, "notes_on_the_results": {"notes": ["Sound, from the elastic constants by the DFT code's BLYP: not settled. A strained cell lies 0.4 meV per atom lower than it would if its stress were linear in the strain, so the stresses give no reliable elastic constants. That can happen where a strain lets an open shell's orbitals or spins settle into another state, or where the crystal is near an instability."]}, "run_times": {"this_calculation": ["BLYP relaxation in a fixed cell for the elastic constants, 2 runs (2 atoms, 20×20×20 k-mesh, spin-polarised, 1 step): 93 s to 1.9 min each on 16 vCPUs (Intel Xeon).", "BLYP relaxation in a fixed cell for the elastic constants (2 atoms, 20×20×20 k-mesh, spin-polarised, 1 step): 21 s on 4 vCPUs (Intel Xeon).", "Together these used 57 vCPU-minutes."]}}